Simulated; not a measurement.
{"material": "amorphous Sb₃₅Ge₂₈Te₃₇", "family": "selector and phase-change alloys", "design": {"base": "Ge", "second": "Te", "second_percent": 37, "third": "Sb", "third_percent": 35, "fourth": null, "fourth_percent": 0}, "nominal_atomic_percent": {"Ge": 28.0, "Sb": 35.0, "Te": 37.0}, "method": "One cell of this glass, which learned potentials quenched from the melt and DFT then relaxed. One cell's values scatter about the glass's. The melts were cooled under a load, which was chosen to bring six trial glasses near their measured densities. So fast a quench leaves more disorder than a real glass has, and the composition may really crystallise or unmix. VASP then calculated the cells in r²SCAN+rVV10 at one k-point, without spin. A cell counts as relaxed if no force is over 0.15 eV/Å. A learned potential proposes how the ions follow a strain or a field, and directions in which it slides are pinned. That can leave one cell's modulus a fifth too high. The moduli are Voigt's averages, an upper bound. Neighbours are counted within 0.4 Å of the sum of their covalent radii but not across four-membered rings, and their means are over the atoms. The mean bond length averages each kind of bond's median. The formation energy is from the elements' crystals and molecules, whose runs had their own cutoff and k-meshes, with no correction. The electrons' responses are plain r²SCAN's. The spectrum is of independent electrons on a finer mesh, with the empty bands raised by HSE06's shift. Tauc's line is fitted where α is 100,000 to 400,000 per cm. The index is at 1550 nm, from that spectrum alone. The index leaves out the defects' absorption, below the Tauc gap or under 0.25 eV in r²SCAN. A nearly gapless cell's index can be a fifth from the others'.", "check_against_measurements": {"summary": "Against measurements on chalcogenide films and glasses, this method's mean error, and its root-mean-square error in a change, were: density 3% low and 4% (32 cases, and 1 with no value); Young's modulus 14% low and 20% (32 cases); index 7% high and 11% (18 cases); dielectric constant κ 4% high and 24% (8 cases, and 2 with no value); Tauc gap 22% low and 29% (27 cases). Over amorphous materials of all sorts, they were 1% high and 2% for 50 bond lengths, and 1% high and 13% for 53 coordination numbers. Between like materials the Tauc gap did no better than predicting no change. There were too few cases to judge dielectric constant κ. No formation energy or thermal conductivity was compared.", "properties": {"density": {"bar": "met", "least_change_taken_as_resolved": "10%"}, "Young's modulus": {"bar": "missed, with an error in a change of 20%, against a bar of 13% and 44% for predicting no change", "least_change_taken_as_resolved": "22%"}, "refractive index": {"bar": "missed, with an error in a change of 11%, against a bar of 3.5% and 22% for predicting no change", "least_change_taken_as_resolved": "13%"}, "mean bond length": {"bar": "missed, with an error in a change of 2.7% among films, against a bar of 2% and 22% for predicting no change", "least_change_taken_as_resolved": "4%"}, "mean coordination number": {"bar": "missed, with an error in a change of 13% (15% among films), against a bar of 10% and 69% for predicting no change", "least_change_taken_as_resolved": "17%"}}, "failed": {"Tauc gap, between like materials": "an error in a change of 29%, against a bar of 9% and 24% for predicting no change"}}, "doubts": ["Its gap in r²SCAN is under 0.25 eV on the spectrum's finer mesh, and defect levels often inflate such a cell's ε∞, which here is 21.6."], "atoms_in_the_cell": {"Ge": 29, "Sb": 36, "Te": 38}, "density_g_per_cm3": 5.652, "youngs_modulus_gpa": 25.098, "mean_coordination": 3.087, "mean_bond_length_angstrom": 2.769, "formation_energy_ev_per_atom": 0.081, "refractive_index": 5.145, "tauc_gap_ev": 0.426, "bulk_modulus_gpa": 19.463, "shear_modulus_gpa": 9.765, "electronic_dielectric_constant": 21.573, "hse06_gap_between_levels_at_gamma_ev": 0.521, "failures": [], "structure_from_the_learned_potential": {"cubic_cell_side_angstrom": 14.691, "positions_angstrom": {"Ge": [[4.573, 9.246, 5.284], [10.68, 6.526, 1.051], [9.817, 13.813, 13.847], [7.969, 12.383, 14.687], [4.937, 10.337, 3.089], [5.93, 13.791, 9.345], [4.198, 14.643, 12.742], [5.824, 13.067, 7.034], [6.521, 5.589, 2.061], [4.006, 3.705, 13.565], [13.169, 1.642, 11.881], [11.699, 5.702, 3.355], [5.355, 2.161, 7.142], [0.59, 8.798, 9.641], [1.275, 5.425, 1.08], [3.921, 13.437, 10.661], [1.792, 14.38, 9.835], [5.847, 10.591, 6.897], [8.571, 9.937, 3.444], [11.288, 4.696, 6.94], [5.747, 5.275, 14.383], [14.431, 12.871, 6.791], [3.733, 0.982, 3.149], [7.083, 2.027, 13.063], [8.365, 12.209, 2.422], [0.543, 10.049, 4.078], [1.886, 14.626, 13.749], [4.911, 2.151, 11.824], [8.066, 9.949, 5.969]], "Sb": [[6.785, 1.626, 9.363], [11.688, 11.816, 4.403], [3.551, 5.378, 4.711], [2.537, 13.468, 1.591], [6.743, 8.738, 1.887], [14.686, 12.372, 9.496], [8.351, 8.617, 10.249], [5.934, 7.008, 4.798], [13.605, 5.627, 11.157], [9.005, 7.925, 7.49], [8.954, 0.536, 11.787], [5.56, 13.66, 0.166], [7.039, 9.935, 13.92], [2.093, 10.566, 8.338], [8.125, 4.489, 13.256], [9.896, 11.025, 10.666], [12.857, 9.874, 9.748], [14.641, 13.958, 2.793], [8.053, 14.053, 5.874], [5.239, 3.452, 3.321], [13.513, 3.696, 5.866], [12.302, 12.885, 13.277], [0.198, 2.973, 1.802], [1.979, 8.091, 11.857], [12.874, 8.641, 12.303], [3.226, 10.857, 11.021], [10.431, 3.617, 9.217], [4.787, 5.422, 10.763], [10.395, 1.142, 0.76], [12.194, 7.122, 7.613], [0.43, 9.534, 13.865], [3.962, 0.124, 6.094], [10.613, 10.112, 13.408], [5.875, 9.932, 9.53], [2.658, 10.577, 1.73], [6.778, 6.023, 7.355]], "Te": [[3.371, 6.67, 1.999], [13.324, 11.605, 1.98], [3.836, 4.161, 7.65], [12.571, 14.364, 5.786], [1.595, 12.481, 4.838], [13.231, 3.062, 9.476], [1.56, 0.749, 7.471], [13.805, 6.394, 4.915], [10.991, 6.342, 10.31], [13.328, 0.482, 0.075], [1.55, 2.21, 4.188], [10.927, 9.053, 3.104], [1.727, 5.013, 13.16], [9.135, 7.707, 13.582], [9.582, 11.835, 6.915], [9.213, 0.851, 8.004], [7.523, 4.998, 10.363], [6.017, 12.725, 3.524], [9.675, 5.418, 5.043], [7.117, 2.716, 5.277], [4.264, 10.989, 14.058], [7.425, 12.651, 11.214], [2.889, 2.125, 0.674], [12.215, 14.124, 10.694], [0.252, 6.396, 8.601], [10.768, 2.931, 12.795], [12.476, 5.013, 14.256], [14.055, 7.192, 0.956], [13.424, 10.293, 6.18], [12.289, 2.996, 3.406], [8.938, 4.468, 1.533], [0.907, 12.115, 12.445], [2.17, 8.479, 5.719], [5.149, 7.335, 12.936], [9.978, 14.143, 3.124], [4.631, 7.495, 8.691], [7.11, 1.391, 0.899], [1.286, 1.673, 11.435]]}}, "structure_relaxed_by_dft": {"cubic_cell_side_angstrom": 14.935, "positions_angstrom": {"Ge": [[4.478, 9.472, 5.4], [10.936, 7.027, 1.219], [9.855, 14.121, 14.276], [7.967, 12.664, 0.1], [4.794, 10.549, 3.178], [5.989, 14.062, 9.597], [4.384, 14.922, 13.0], [5.783, 13.29, 7.298], [6.669, 5.918, 1.963], [4.419, 3.67, 13.868], [13.38, 1.28, 11.488], [11.72, 5.814, 3.456], [5.382, 2.158, 7.339], [0.464, 8.917, 9.678], [1.516, 5.46, 1.062], [4.018, 13.606, 10.961], [1.838, 14.455, 10.084], [5.82, 10.813, 6.989], [8.567, 10.143, 3.49], [11.686, 4.76, 7.074], [6.166, 5.405, 14.45], [0.12, 13.355, 6.91], [3.94, 1.269, 3.238], [7.473, 2.169, 13.175], [8.416, 12.467, 2.519], [0.649, 10.302, 4.276], [2.107, 14.853, 14.122], [5.196, 2.167, 12.048], [8.05, 10.176, 6.016]], "Sb": [[6.933, 1.661, 9.522], [11.929, 12.076, 4.733], [3.628, 5.506, 4.895], [2.311, 13.592, 2.302], [6.669, 8.976, 1.95], [14.923, 12.493, 9.667], [8.397, 8.801, 10.166], [5.925, 7.287, 4.867], [14.273, 5.524, 11.461], [9.106, 8.146, 7.469], [9.322, 0.498, 11.995], [5.621, 14.035, 0.344], [6.945, 10.242, 14.27], [2.128, 10.756, 8.612], [8.512, 4.661, 13.28], [9.826, 11.302, 10.311], [12.96, 10.031, 9.873], [14.449, 14.332, 2.621], [7.959, 14.29, 6.025], [5.384, 3.701, 3.458], [14.002, 4.119, 5.798], [12.354, 13.098, 14.115], [0.386, 3.048, 1.797], [1.312, 7.758, 11.93], [12.692, 8.837, 12.398], [3.263, 11.013, 11.272], [10.877, 3.542, 9.348], [4.956, 5.491, 10.816], [10.151, 1.226, 1.044], [12.461, 7.245, 7.865], [0.179, 9.548, 13.899], [4.003, 0.126, 6.259], [10.628, 10.652, 13.102], [5.846, 9.98, 9.568], [2.541, 10.761, 1.669], [6.967, 6.22, 7.304]], "Te": [[3.482, 6.76, 2.083], [13.319, 11.822, 2.132], [3.79, 4.156, 7.687], [12.881, 14.515, 5.918], [2.079, 12.583, 5.031], [13.387, 2.316, 9.073], [1.615, 0.787, 7.73], [13.754, 6.812, 4.957], [11.565, 6.149, 10.569], [13.534, 0.631, 0.23], [1.62, 2.289, 4.227], [10.848, 8.956, 3.248], [2.07, 4.807, 13.482], [9.255, 8.381, 14.017], [9.56, 12.081, 7.028], [9.304, 0.836, 8.068], [7.703, 5.0, 10.439], [6.039, 12.87, 3.698], [9.872, 5.014, 5.232], [7.12, 2.634, 5.412], [4.148, 11.542, 14.441], [7.597, 12.918, 11.388], [3.117, 2.088, 0.707], [12.426, 13.796, 11.259], [0.269, 6.531, 8.477], [11.54, 2.606, 12.817], [13.061, 5.108, 14.153], [14.437, 7.127, 0.742], [13.759, 10.511, 6.257], [12.766, 3.223, 3.409], [9.173, 4.906, 1.497], [0.849, 12.122, 12.518], [2.116, 8.581, 5.814], [5.325, 7.403, 12.931], [10.001, 14.47, 3.305], [4.739, 7.516, 8.721], [7.261, 1.639, 0.849], [1.142, 1.407, 11.919]]}}, "run_times": ["melt and quench on a learned NEP in LAMMPS, and an anneal on PET-MAD-S 1.6, 6 runs (97 to 103 atoms): 1,093 to 1,288 s each on 4 vCPUs (AMD EPYC).", "r²SCAN+rVV10 relaxation in VASP, 6 runs (97 to 103 atoms): 1,041 to 2,128 s each on 16 vCPUs (AMD EPYC).", "r²SCAN response to a field in VASP, with no result, 3 runs: 95 to 140 s each on 16 vCPUs (AMD EPYC).", "r²SCAN+rVV10 elastic constants in VASP, 6 runs (97 to 103 atoms): 724 to 1,689 s each on 16 vCPUs (AMD EPYC, Intel Xeon).", "HSE06 levels in VASP, 4 runs (97 to 103 atoms): 181 to 240 s each on 16 vCPUs (AMD EPYC, Intel Xeon).", "r²SCAN optical spectrum in VASP, 4 runs (97 to 103 atoms): 433 to 780 s each on 16 vCPUs (AMD EPYC, Intel Xeon).", "r²SCAN response to a field in VASP (103 atoms): 6,101 s on 16 vCPUs (AMD EPYC).", "r²SCAN+rVV10 force constants in VASP (103 atoms): 1,108 s on 16 vCPUs (AMD EPYC)."]}